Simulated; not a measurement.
{"formula": "La2Cu4Sn3Ge", "space_group": "P-4m2", "property": "electric field gradients and quadrupole couplings", "method": {"name": "r²SCAN", "program": "dft", "known_error": "In our tests on 74 crystals, 83 quadrupole couplings of various elements lay typically 10% from the measured ones, and within 25% four times in five, though small ones can be far off."}, "notes": ["The gradients are for atoms at rest. Vzz is the tensor's principal value of largest size. A coupling is the size of eQVzz/h, for the isotope's tabulated quadrupole moment Q (Stone, IAEA, INDC(NDS)-0833, 2021). A site's number counts its element's sites in the structure's order.", "Spin–orbit coupling is left out, which can move the gradients at and beside Sn. In our tests it moved some heavy elements' by next to nothing, and Bi's in Bi₂Se₃ by over half."], "caution": "Some of these results are doubtful; see the notes after them.", "values": {"sites": {"La": {"Vzz_1e21_V_per_m2": 3.45, "asymmetry": 0.3, "isotope": "139La", "quadrupole_coupling_size_MHz": 17.2, "highest_NQR_line_MHz": 3.65}, "Cu1": {"Vzz_1e21_V_per_m2": -1.28, "asymmetry": 0.0, "Vzz_axis": "along c", "isotope": "63Cu", "quadrupole_coupling_size_MHz": 6.82, "highest_NQR_line_MHz": 3.41}, "Cu2": {"Vzz_1e21_V_per_m2": -1.28, "asymmetry": 0.0, "Vzz_axis": "along c", "isotope": "63Cu", "quadrupole_coupling_size_MHz": 6.8, "highest_NQR_line_MHz": 3.4}, "Cu3": {"Vzz_1e21_V_per_m2": 0.42, "asymmetry": 0.46, "Vzz_axis": "at right angles to c", "isotope": "63Cu", "quadrupole_coupling_size_MHz": 2.26, "highest_NQR_line_MHz": 1.17}, "Sn1": {"Vzz_1e21_V_per_m2": -18.4, "asymmetry": 0.0}, "Sn2": {"Vzz_1e21_V_per_m2": 3.21, "asymmetry": 0.14}, "Ge": {"Vzz_1e21_V_per_m2": -11.7, "asymmetry": 0.0, "isotope": "73Ge", "quadrupole_coupling_size_MHz": 55.2, "highest_NQR_line_MHz": 9.21}}}, "structure": {"cell": {"a": 4.46, "c": 10.405}, "sites": [["La", "2g", 0, 0.5, 0.2497], ["Cu", "1a", 0, 0, 0], ["Cu", "1b", 0.5, 0.5, 0], ["Cu", "2g", 0, 0.5, 0.6237], ["Sn", "1c", 0.5, 0.5, 0.5], ["Sn", "2g", 0, 0.5, 0.8707], ["Ge", "1d", 0, 0, 0.5]], "relaxed_in": "r²SCAN", "starting_structure": "a calculated one from the Alexandria database"}, "ground_state": {"method": "r²SCAN", "program": "dft", "energy_above_hull_meV_per_atom": 31, "magnetic_order": "none"}, "notes_on_the_results": {"notes": ["At Cu3, a coarser mesh of k-points changes the gradient by 15%.", "By Löwdin's projections, Cu1's d orbitals hold 9.74 electrons, and dxy + dx²−y² − (dxz + dyz)/2 − dz² is +0.01, with z along the axis of Vzz; Cu2's d orbitals hold 9.74 electrons, and dxy + dx²−y² − (dxz + dyz)/2 − dz² is +0.01, with z along the axis of Vzz; Cu3's d orbitals hold 9.71 electrons, and dxy + dx²−y² − (dxz + dyz)/2 − dz² is 0.00, with z along the axis of Vzz. These counts move charge from anions to cations, so they compare only between sites with like neighbours, and to about 0.03 electron. A positive imbalance makes Vzz more positive, but uneven p orbitals, which aren't counted, often outweigh it.", "At La, Sn1, Sn2 and Ge, a coarser mesh of k-points may change the gradient by up to a quarter, or by 0.04 × 10²¹ V/m² where it is small."]}, "run_times": {"this_property": ["r²SCAN single point with electric field gradients, 2 runs (10 atoms): 25 s (968 k-points) and 39 s (1,960 k-points) on 16 vCPUs (AMD EPYC).", "r²SCAN single point (10 atoms, 432 k-points): 58 s on 4 vCPUs (AMD EPYC).", "Together these used 21 vCPU-minutes."]}}